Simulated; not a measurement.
{"formula": "InSbTe2", "space_group": "R3m", "property": "lattice thermal conductivity", "of": {"temperature_K": 600}, "method": {"name": "the phonons' Boltzmann equation with three-phonon, four-phonon and isotope scattering but none by electrons, and wave-like tunnelling between branches, on forces from r²SCAN+rVV10", "program": "The DFT code, phono3py 4.13 and FourPhonon 1.3, with our own scripts for the force constants", "known_error": "In our tests near 300 K, some in PBEsol, crystals that were too anharmonic for this method or had imaginary modes came out at 0.3 to 4 times the measured value."}, "notes": ["The crystal is taken as perfectly ordered, and any mixing of its elements on one kind of site, as in a solid solution, would usually lower the conductivity, and greatly if their masses differ widely.", "An element's sites are numbered in the order in which the structure lists them.", "The supercells' electrons are smeared by 0.2 eV, which weakens any anomaly that comes from the Fermi surface.", "Wavevectors q are in the reciprocal axes of the conventional cell.", "The values leave out spin–orbit coupling."], "caution": "Some of these results are doubtful; see the notes after them.", "values": {"conductivity_W_per_m_K": null}, "structure": {"cell": {"a": 4.329, "c": 24.197}, "sites": [["In", "3a", 0, 0, 0], ["Sb", "3a", 0, 0, 0.1735], ["Te", "3a", 0, 0, 0.5848], ["Te", "3a", 0, 0, 0.7681]], "relaxed_in": "r²SCAN+rVV10", "starting_structure": "a calculated one from the Alexandria database"}, "ground_state": {"method": "r²SCAN+rVV10", "program": "dft", "energy_above_hull_meV_per_atom": 135, "magnetic_order": "none"}, "notes_on_the_results": {"notes": ["The conductivity isn't settled, since in displacements as large as thermal motion's at 600 K the cubic forces are 36.9% of the harmonic ones, and we trust force constants of the lattice at rest only up to 30%. The fitted force constants give no imaginary phonon.", "Its phonons' widths are on average 12.2% of their frequencies, where we trust this perturbation theory only up to 8%. Without four-phonon scattering, whose calculated rates are unsure once they are so high, the mean width would be 6.7%. The solution itself came to 0.39 W/(m K), as a mean over directions. That and the figures below may be far off, and count as no values. In our tests, crystals that were too anharmonic mostly came out at 0.4 to 0.9 times their measured conductivities, but CuI at 4 times. The force constants were fitted to the forces in 150 randomly displaced supercells, without the long-range forces of Born charges, which need a gap.", "By direction, the solution came to 0.46 W/(m K) in the plane of a and b, and 0.27 along c.", "In r²SCAN+rVV10 the crystal has no gap, or one of under 0.1 eV. Heat that electrons carry, which is most of a good metal's, is left out, and so is their scattering of phonons. In our test, InAs, InSb and black phosphorus, whose calculated gaps are under 0.1 eV, came within 13% of their measured conductivities. Cu, TiC and θ-TaN came within 15% of the lattice's part in published calculations that have that scattering, but W was 4 times as high. Al was about 2 to 3.5 times as high as published even without it. TiN, HfN, TaC and NbC, which were checked for their high values, were 4 to 9 times as high as published lattice parts.", "The heat capacity is 1.26 MJ/(m³ K). In displacements as large as classical thermal motion's, the cubic forces are 37% of the harmonic ones. The strongest bonds set that figure, which says little of a loosely held atom. Over all the modes, most of which carry little heat, the phonons' widths are on average 12.2% of their frequencies, and would be 6.7% without four-phonon scattering. Four-phonon collisions make 29% of the scattering of those that carry the heat.", "Half of the heat is carried by phonons below 31 cm⁻¹, and nine tenths below 106, in a spectrum that reaches 157. Half is carried by free paths of over 2.2 nm, in modes that hold 2.9% of the heat capacity. Half is carried by phonons that are faster than 1.3 km/s, and half by those that live longer than 2.0 ps. These medians follow whichever modes still carry the heat, so more scattering can raise them.", "By frequency, in steps of 20 cm⁻¹ from zero, the shares of the heat are 32, 34, 9, 7, 6 and 8%, with 4% above 120. By branch, counted from the lowest at each wavevector, the first 6 carry 26, 27, 20, 2, 3 and 2%, and the other 6 together 20%.", "These are the 8 modes with the largest shares of the heat on this mesh of 3,969 wavevectors, each with its number of equivalent wavevectors, its frequency, speed and lifetime, and their joint share: branch 3 at q = (1/21, 0, 0), ×6, 11 cm⁻¹, 2.7 km/s, 17 ps, 4.3%; branch 2 at q = (1/21, 0, 0), ×6, 6 cm⁻¹, 1.5 km/s, 37 ps, 3.0%; branch 1 at q = (1/21, 0, 1/3), ×6, 9 cm⁻¹, 1.5 km/s, 20 ps, 1.6%; branch 3 at q = (0, 0, 1/3), ×2, 13 cm⁻¹, 2.8 km/s, 11 ps, 1.4%; branch 3 at q = (1/21, 0, 1/3), ×6, 16 cm⁻¹, 2.6 km/s, 5.9 ps, 1.4%; branch 3 at q = (1/21, 1/21, 0), ×6, 19 cm⁻¹, 2.5 km/s, 6.7 ps, 1.2%; branch 2 at q = (0, 1/21, 1/3), ×6, 9 cm⁻¹, 1.4 km/s, 16 ps, 1.1%; branch 2 at q = (1/21, 1/21, 1/3), ×12, 13 cm⁻¹, 1.5 km/s, 9.0 ps, 1.1%. The modes nearest Γ also stand for the longer waves that the mesh misses, so their shares, and those of the lowest frequencies, depend on the mesh. The four-phonon rates are sampled at random, so the lifetime and share of a mode that is scattered mostly that way can be far off.", "It would be 29% higher without four-phonon scattering, the same with one isotope of each element, and 1% lower by relaxation times, which treat every collision as resisting the flow. Tunnelling between modes gives 42% of it, or 0.17 W/(m K), which is left out of the shares of the heat above. Our own correction for the longest sound waves, which phono3py's mesh samples poorly, gives 4% of the conductivity. In grains of 100 nm, whose walls scatter every phonon, it is 0.38 W/(m K), or 97% as much. Of the heat in those grains, tunnelling aside, half is carried below 32 cm⁻¹ and nine tenths below 108, and the lowest three branches carry 71%. With the bulk crystal's tunnelling, the conductivity within such a grain is 0.44 W/(m K) along a, 0.44 along b and 0.26 along c. Tunnelling isn't calculated again for the mean values without four-phonon scattering, with one isotope of each element and in grains, but is held at 0.17 W/(m K).", "By the fitted force constants, the lowest optical mode at Γ is 53 cm⁻¹, moving the atoms mostly along c, with 66% of its kinetic energy on In and 34% on Te (25% on Te2); and the lowest mode of the waves that double the cell, at q = (0, 0, 3/2), is 23 cm⁻¹, moving the atoms mostly perpendicular to c, with 53% of its kinetic energy on Te (27% on Te1 and 26% on Te2), 30% on Sb and 18% on In. Under 40 cm⁻¹ the fit can be off by tens of cm⁻¹, and can hide a weak instability.", "At 600 K its phonons are strongly damped. Heat then also shifts their frequencies, which is left out, and can change the value by a third or more.", "A separate calculation of its harmonic spectrum, by frozen waves, found no imaginary mode at its own wavevectors.", "The remaining notes are on the crystal's structure and ground state.", "Another structure of this formula, one built by analogy with a form of TlSbTe₂, in space group R-3m, lies 47 meV per atom below the crystal."]}, "run_times": {"this_property": ["Drawing of randomly displaced supercells: 1 s on 4 vCPUs (AMD EPYC).", "r²SCAN+rVV10 single point, 154 runs: from 9 s (16 atoms, 3×3×3 k-mesh) to 71 s (32 atoms, 60 k-points) on 16 vCPUs, summing to 53 min.", "phono3py and FourPhonon, phonon Boltzmann transport with three-phonon scattering and randomly sampled four-phonon processes, after a fit of force constants to given forces (4 atoms, 3,969 three-phonon q-points): 5.1 min on 16 vCPUs (AMD EPYC).", "Together these used 16 vCPU-hours."]}}